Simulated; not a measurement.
{"conductor": "Ru (hcp)", "grain_boundary": "asymmetric 70° boundary (10 -6 -4 1)/(8 -6 -2 -9)", "guest": "C", "series": ["One C atom in each repeat of the asymmetric 70° boundary (10 -6 -4 1)/(8 -6 -2 -9) of Ru (hcp)"], "method_of_the_energies": "Plane-wave PAW DFT in our DFT code, at 0 K, without vibrations or spin–orbit coupling. The periodic cell has 238 atoms, and two boundaries about 16 Å apart, which an inversion makes alike. r²SCAN relaxed its atoms (to 0.015 eV/Å, on a coarser mesh, and without the program's test for saddles) and its third vector. The energies are single points on a mesh of 20 k-points in the whole zone, in a single layer along the normal, with a Gaussian smearing of 0.15 eV extrapolated to none, and with the search for lower electronic states on. Those in PBEsol and RPBE are on r²SCAN's structures, scaled evenly to each method's own bulk volume. The plane waves fade out smoothly around 540 eV in r²SCAN, 510 eV in PBEsol and 510 eV in RPBE. The segregation energy is the cost of moving the guest to the boundary from the perfect crystal, so a negative one favours the boundary. In the perfect crystal the guest has the lowest of 3 forms that r²SCAN relaxed, in holes that a learned potential proposed or in an atom's place. That cell is fixed, and has 144 sites and 66 k-points. Any of the host's atoms that are gained or lost count at the bulk's energy. The clean boundary has the same cutoffs and k-points.", "method_of_the_resistance": "Landauer transmission at zero bias between two semi-infinite perfect crystals, from plane-wave PAW DFT in our DFT code, in r²SCAN, PBEsol and LAK (the meta-GGA of Lebeda, Aschebrock and Kümmel), all on one structure. The junction's potential comes from a slab of 344 atoms, with about 15 Å or more of each crystal, k-points that span 38 Å or more, a Gaussian smearing of 0.1 eV and no search for lower electronic states. Each crystal's potential comes from a bulk run of its own. The plane waves fade out smoothly around 540 eV in r²SCAN, 510 eV in PBEsol and 570 eV in LAK. The conductance per area, G, is averaged over the electrons' energies at 300 K, with the atoms at rest, and is summed over 52 inequivalent k-points in r²SCAN, on a fixed mesh of 10×10. With G₁ and G₂ the perfect crystals' ballistic conductances, the specific resistance is 1/G − (1/G₁ + 1/G₂)/2, a formula that takes the arriving electrons' directions to be randomised. 1 fΩ m² is 10⁻¹⁵ Ω m². The junction is one boundary of the periodic cell, cut midway to the next on each side, and not relaxed again. The program's second, refined self-consistent run was left out.", "structure_found_by": "The clean boundary is the lowest that r²SCAN relaxed after a search on learned potentials. The learned potential PET-MAD relaxed one C atom in each of 152 of the boundary's holes, which gave 94 unlike sites that lie within 4 Å of its plane and beside a disturbed atom. This series takes that potential's three lowest, and others spread evenly over its ranks. This one was number 59 from the lowest, and r²SCAN relaxed it, with no annealing. The guests repeat with the cell.", "tests": "For three lone O and C atoms at such boundaries in Ru and Cu, finer meshes at the boundary changed the segregation energy by at most 0.025 eV (2.5%). A finer sum over k-points, with 15 Å of each crystal in place of 11, changed the added resistance by at most 3% of itself. Thicker grains weren't tested with a guest. Without one, grains about 1.7 times as thick changed the resistance by 7% in MoSi2, by 4% in Cu and by under 2% in seven other conductors. On 15 ordered grain boundaries in 11 conductors, 25 Å of each crystal in the slab changed the resistance by at most 0.5%. As a second code, SIESTA with TBtrans repeated 21 of our smaller general boundaries and faults in PBEsol, on the same structures and by the same formula. Of those, 9 had guests, and all were drawn at random. Our DFT code's whole resistance differed from SIESTA's by a median 0.9%, and by at most 19%.", "lab_check": "We found no usable measurement of what a known amount of an impurity adds to a boundary's resistance. On elemental metals' clean boundaries this method missed its lab check, as in earlier studies, since real polycrystals resisted up to several times as much. These energies haven't been compared with measurements.", "geometry": {"chosen": "At random, from the boundaries with unlike planes on the two sides that fit a small periodic cell, are turned by over 15° and lie over 10° from a symmetric one. It stands for a general boundary, but isn't a draw from a real film's.", "lower grain": {"plane": "(10 -6 -4 1)", "along_x": "[0 -1 1 -2]"}, "upper grain": {"plane": "(8 -6 -2 -9)", "along_x": "[-2 -5 7 0]"}, "disorientation_deg": 70, "that_smallest_equivalent_rotation's_axis_from_the_boundary's_normal_deg": 36, "largest_strain_of_either_grain_in_the_plane_percent": 0.14, "r²SCAN_lattice_constants_A": [2.704, 2.704, 4.262]}, "guests_per_nm2": 0.99, "segregation_energy_eV": {"r²SCAN": -0.14, "PBEsol": -0.05, "RPBE": -0.06}, "resistance": {"r²SCAN": {"specific_resistance_fOhm_m2": 0.872, "conductance_per_fOhm_m2": 0.6643, "perfect_crystal's_ballistic_conductance_per_fOhm_m2": {"lower grain": 1.48, "upper grain": 1.69}, "percent_of_channels_reflected": {"lower grain": 55.2, "upper grain": 60.6}, "percent_that_must_reflect_for_want_of_a_channel_at_the_same_wavevector_of_this_cell": {"lower grain": 0.0, "upper grain": 12.0}, "change_in_the_resistance_on_every_other_k_point_percent": 1.1}, "PBEsol": {"specific_resistance_fOhm_m2": 0.875, "conductance_per_fOhm_m2": 0.6615, "perfect_crystal's_ballistic_conductance_per_fOhm_m2": {"lower grain": 1.48, "upper grain": 1.68}, "percent_of_channels_reflected": {"lower grain": 55.2, "upper grain": 60.6}, "percent_that_must_reflect_for_want_of_a_channel_at_the_same_wavevector_of_this_cell": {"lower grain": 0.0, "upper grain": 13.0}, "change_in_the_resistance_on_every_other_k_point_percent": 1.0}, "LAK": {"specific_resistance_fOhm_m2": 0.879, "conductance_per_fOhm_m2": 0.6614, "perfect_crystal's_ballistic_conductance_per_fOhm_m2": {"lower grain": 1.48, "upper grain": 1.69}, "percent_of_channels_reflected": {"lower grain": 55.5, "upper grain": 60.8}, "percent_that_must_reflect_for_want_of_a_channel_at_the_same_wavevector_of_this_cell": {"lower grain": 0.0, "upper grain": 12.0}, "change_in_the_resistance_on_every_other_k_point_percent": 1.0}}, "its_range_across_methods_as_percent_of_their_mean": 0.8, "resistivity_that_one_such_boundary_across_a_line_every_10_nm_would_add_uOhm_cm": {"r²SCAN": 8.72, "PBEsol": 8.75, "LAK": 8.79}, "the_clean_boundary": {"r²SCAN_energy_J_m2": 2.21, "specific_resistance_fOhm_m2": {"r²SCAN": 0.76, "PBEsol": 0.763, "LAK": 0.765}}, "added_resistance": {"fOhm_m2": {"r²SCAN": 0.112, "PBEsol": 0.112, "LAK": 0.114}, "as_percent_of_the_clean": {"r²SCAN": 14.8, "PBEsol": 14.7, "LAK": 14.9}, "agreement": "Every method has the resistance rise.", "fOhm_m2_on_every_other_k_point": {"r²SCAN": 0.119, "PBEsol": 0.12, "LAK": 0.12}}, "the_boundary": {"about": "In r²SCAN, against the perfect crystal with as many atoms. An atom is disturbed if its dozen or so nearest neighbours lie, as a root mean square, over 0.26 Å from their places on either side. Those counts, the distances and the holes are of the host's atoms alone. A guest's neighbours reach to 1.25 times its shortest bond to another element, allowing for the atoms' sizes.", "guests": [{"height_over_the_boundary's_plane_A": -2.6, "neighbours_A": [["Ru", 1.9], ["Ru", 1.96], ["Ru", 1.97], ["Ru", 1.98]], "Voronoi_volume_A3": 10.4, "Bader_charge_e": -0.68}], "the_guest_in_the_bulk": {"sort": "an added atom", "neighbours_A": [["Ru", 2.0], ["Ru", 2.0], ["Ru", 2.0], ["Ru", 2.0], ["Ru", 2.0], ["Ru", 2.0]], "Voronoi_volume_A3": 8.0, "Bader_charge_e": -0.9}, "farthest_that_a_host_atom_moved_A": 0.92, "with_the_guests": {"repeat's_area_A2": 100.7, "excess_volume_A3_per_A2": 0.37, "disturbed_atoms_per_nm2": 42.7, "thickness_of_their_layer_A": 7.5, "change_in_pairs_within_3.24_A_per_nm2": {"Ru–Ru": -16.9}, "shortest_distances_A": {"Ru–Ru": {"here": 2.35, "in_the_bulk": 2.64}}, "roomiest_hole's_distance_to_its_atoms_A": {"here": 2.13, "in_the_bulk": 1.89}}, "clean": {"repeat's_area_A2": 100.7, "excess_volume_A3_per_A2": 0.29, "disturbed_atoms_per_nm2": 38.7, "thickness_of_their_layer_A": 6.9, "change_in_pairs_within_3.24_A_per_nm2": {"Ru–Ru": -16.9}, "shortest_distances_A": {"Ru–Ru": {"here": 2.39, "in_the_bulk": 2.64}}, "roomiest_hole's_distance_to_its_atoms_A": {"here": 2.11, "in_the_bulk": 1.89}}}, "structure": {"repeat_in_the_plane_A": [[9.7382, 0.0, 0.0], [4.1066, 10.3436, 0.0]], "lower_crystal": {"fills_the_heights_below_A": -0.134, "vectors_A": [[-9.7382, 0.0, 0.0], [-4.1066, -10.3436, 0.0], [-3.7427, -2.0334, 0.2681]], "atoms_A": [["Ru", 5.054, 1.687, -1.586], ["Ru", 3.558, 0.169, -0.022]]}, "atoms_between_A": [["Ru", 3.568, 0.176, -0.027], ["Ru", 10.277, 10.167, 0.027], ["Ru", 3.906, 8.488, 0.257], ["Ru", 6.542, 8.137, 0.326], ["Ru", 9.903, 6.434, 0.531], ["Ru", 2.792, 6.112, 0.567], ["Ru", 6.198, 4.415, 0.781], ["Ru", 8.816, 4.051, 0.816], ["Ru", 2.44, 2.38, 1.025], ["Ru", 5.066, 2.055, 1.072], ["Ru", 8.421, 0.335, 1.289], ["Ru", 1.303, 0.005, 1.359], ["Ru", 8.776, 8.659, 1.633], ["Ru", 11.377, 8.311, 1.637], ["Ru", 5.031, 6.614, 1.872], ["Ru", 7.655, 6.295, 1.93], ["Ru", 11.074, 4.578, 2.107], ["Ru", 3.962, 4.25, 2.126], ["Ru", 9.915, 2.199, 2.382], ["Ru", 7.305, 2.56, 2.392], ["Ru", 3.599, 0.51, 2.643], ["Ru", 6.163, 0.199, 2.701], ["Ru", 3.835, 8.762, 2.833], ["Ru", 6.508, 8.488, 2.961], ["Ru", 9.947, 6.798, 3.239], ["Ru", 2.808, 6.465, 3.291], ["Ru", 8.838, 4.404, 3.449], ["Ru", 6.193, 4.788, 3.497], ["Ru", 2.477, 2.798, 3.726], ["Ru", 5.095, 2.422, 3.749], ["Ru", 8.309, 0.706, 3.961], ["C", 2.338, 0.877, 4.111], ["Ru", 8.869, 8.994, 4.252], ["Ru", 11.421, 8.672, 4.394], ["Ru", 4.948, 10.128, 4.521], ["Ru", 7.665, 6.649, 4.546], ["Ru", 5.05, 7.117, 4.651], ["Ru", 3.973, 4.669, 4.784], ["Ru", 11.046, 4.912, 4.811], ["Ru", 9.953, 2.494, 4.974], ["Ru", 7.308, 2.89, 5.082], ["Ru", 3.753, 0.822, 5.491], ["Ru", 6.29, 0.459, 5.603], ["Ru", 8.796, 4.812, 5.977], ["Ru", 9.773, 7.252, 6.03], ["Ru", 12.337, 6.861, 6.063], ["Ru", 7.131, 8.633, 6.119], ["Ru", 6.2, 5.326, 6.281], ["Ru", 5.074, 2.903, 6.311], ["Ru", 8.86, 0.314, 6.451], ["Ru", 2.397, 2.971, 6.46], ["Ru", 4.56, 8.503, 6.766], ["Ru", 1.736, 0.4, 6.859], ["Ru", 3.743, 5.014, 7.21], ["Ru", 11.457, 8.852, 7.382], ["Ru", 9.657, 2.515, 7.429], ["Ru", 10.837, 5.002, 7.478], ["Ru", 7.076, 1.979, 7.722], ["Ru", 7.821, 6.922, 7.928], ["Ru", 8.972, 9.321, 8.085], ["Ru", 8.087, 4.375, 8.216], ["Ru", 4.313, 1.567, 8.217], ["Ru", 5.225, 6.617, 8.536], ["Ru", 5.579, 3.972, 8.627], ["Ru", 6.298, 8.979, 8.676], ["Ru", 1.719, 1.404, 8.982], ["Ru", 2.514, 6.358, 9.058], ["Ru", 2.853, 3.68, 9.132], ["Ru", 8.891, 0.948, 9.281], ["Ru", 3.672, 8.67, 9.309], ["Ru", 9.638, 5.951, 9.606], ["Ru", 10.033, 3.348, 9.765], ["Ru", 6.236, 0.563, 9.769], ["Ru", 10.775, 8.357, 9.84], ["Ru", 6.999, 5.57, 10.172], ["Ru", 7.389, 2.881, 10.223], ["Ru", 8.143, 7.942, 10.363], ["Ru", 3.657, 0.169, 10.374], ["Ru", 4.395, 5.208, 10.634], ["Ru", 4.764, 2.548, 10.718], ["Ru", 5.142, 10.179, 10.909], ["Ru", 5.52, 7.595, 10.958], ["Ru", 11.545, 4.859, 11.223], ["Ru", 2.179, 2.21, 11.352], ["Ru", 12.247, 9.806, 11.448], ["Ru", 2.909, 7.229, 11.5], ["Ru", 8.891, 4.479, 11.756], ["Ru", 9.269, 1.832, 11.803], ["Ru", 9.624, 9.445, 11.982], ["Ru", 10.022, 6.853, 12.036], ["Ru", 6.272, 4.089, 12.287], ["Ru", 6.641, 1.455, 12.31], ["Ru", 7.018, 9.084, 12.52], ["Ru", 7.397, 6.483, 12.578], ["Ru", 3.665, 3.733, 12.823], ["Ru", 4.038, 1.102, 12.862], ["Ru", 4.39, 8.718, 13.079], ["Ru", 4.774, 6.109, 13.105], ["Ru", 10.758, 3.364, 13.363], ["Ru", 1.404, 0.737, 13.403], ["Ru", 11.515, 8.353, 13.604], ["Ru", 11.892, 5.736, 13.658], ["Ru", 8.14, 2.984, 13.881], ["Ru", 8.524, 0.365, 13.926], ["Ru", 8.893, 7.982, 14.144], ["Ru", 9.268, 5.377, 14.195], ["Ru", 5.529, 2.618, 14.42], ["Ru", 5.904, -0.003, 14.461], ["Ru", 6.266, 7.616, 14.68], ["Ru", 6.647, 5.003, 14.727], ["Ru", 2.908, 2.255, 14.956], ["Ru", 7.386, 9.97, 14.994], ["Ru", 3.65, 7.241, 15.218], ["Ru", 4.03, 4.63, 15.265], ["Ru", 10.018, 1.883, 15.493], ["Ru", 4.764, 9.614, 15.539], ["Ru", 10.764, 6.877, 15.756], ["Ru", 11.142, 4.265, 15.802], ["Ru", 7.4, 1.515, 16.03], ["Ru", 11.883, 9.241, 16.072]], "upper_crystal": {"fills_the_heights_above_A": 16.18, "vectors_A": [[-9.7382, 0.0, 0.0], [-4.1066, -10.3436, 0.0], [0.7426, 4.988, 0.2679]], "atoms_A": [["Ru", 8.142, 6.506, 16.292], ["Ru", 8.52, 3.89, 16.336]]}}, "run_times": ["relaxations of the guest in the boundary's holes, on the learned potential PET-MAD (238 atoms): 542 s on 32 vCPUs (AMD EPYC).", "r²SCAN relaxation of the boundary with its guest, in our DFT code (238 atoms): 22 s on one H200.", "r²SCAN single points of the grains' perfect crystals, in our DFT code, 2 runs (2 atoms): 10 to 12 s each on one H200.", "r²SCAN relaxation of the clean boundary, in our DFT code (236 atoms): 16 s on one H200.", "relaxations of the guest in the perfect crystal's holes, on the learned potential PET-MAD (145 atoms): 63 s on 16 vCPUs (Intel Xeon).", "r²SCAN relaxation of the guest in the perfect crystal, in our DFT code, 3 runs (144 to 145 atoms): 190 to 307 s each on 16 vCPUs (AMD EPYC).", "r²SCAN single point of the perfect supercell, in our DFT code (144 atoms): 56 s on 16 vCPUs (AMD EPYC).", "r²SCAN single point of the guest in the perfect crystal, in our DFT code (145 atoms): 96 s on one H200.", "r²SCAN single point of the perfect supercell, in our DFT code (144 atoms): 72 s on one H200.", "PBEsol relaxation of the bulk, in our DFT code (2 atoms): 8 s on 16 vCPUs (AMD EPYC).", "PBEsol single point of the guest in the perfect crystal, in our DFT code (145 atoms): 54 s on one H200.", "PBEsol single point of the perfect supercell, in our DFT code (144 atoms): 40 s on one H200.", "RPBE relaxation of the bulk, in our DFT code (2 atoms): 9 s on 16 vCPUs (AMD EPYC).", "RPBE single point of the guest in the perfect crystal, in our DFT code (145 atoms): 67 s on one H200.", "RPBE single point of the perfect supercell, in our DFT code (144 atoms): 44 s on one H200.", "r²SCAN single point of the bicrystal with its guests, in our DFT code (238 atoms): 103 s on one H200.", "PBEsol single point of the bicrystal with its guests, in our DFT code (238 atoms): 49 s on one H200.", "PBEsol single points of the grains' perfect crystals, in our DFT code (2 atoms): 13 s on one H200.", "RPBE single point of the bicrystal with its guests, in our DFT code (238 atoms): 49 s on one H200.", "RPBE single points of the grains' perfect crystals, in our DFT code (2 atoms): 9 s on one H200.", "r²SCAN single point of the bicrystal, in our DFT code (236 atoms): 90 s on one H200.", "PBEsol single point of the bicrystal, in our DFT code (236 atoms): 50 s on one H200.", "RPBE single point of the bicrystal, in our DFT code (236 atoms): 46 s on one H200.", "r²SCAN transmission in our DFT code, 2 runs (343 to 344 atoms): 297 to 313 s each on one H200.", "PBEsol transmission in our DFT code, 2 runs (343 to 344 atoms): 279 to 314 s each on one H200.", "LAK transmission in our DFT code, 2 runs (343 to 344 atoms): 324 to 342 s each on one H200.", "r²SCAN relaxation of the boundary with its guests taken out again, in our DFT code (236 atoms): 24 s on one H200."]}